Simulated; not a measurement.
{"formula": "LiH2PO2", "space_group": "C2/m", "property": "electronic permittivity and Born charges", "method": {"name": "HSE06 perturbation theory, with the ions held, on the structure from r²SCAN+rVV10", "program": "our DFT code", "known_error": "In our tests of HSE06 on 19 crystals without moments, the electronic permittivity was typically 2% from the measured one, and at worst 35% too low, but no tested crystal was molecular or hydrogen-bonded."}, "notes": ["The indices and the reflectance, at normal incidence, hold well below the gap and above the vibrations, and the polarisability is by Clausius and Mossotti's relation. A single permittivity is a mean over directions, and the single index and the reflectance follow from the mean electronic permittivity. The principal indices are listed lowest first, and the birefringence is their spread.", "Tensors have x along a and y in the plane of a and b, and a Born tensor is that of the atom at its site's listed position, with a row for each direction of the field. An element's sites are numbered in the structure's order.", "The remaining notes are on the crystal's structure and ground state.", "The gap in r²SCAN+rVV10 is typically 20 to 30% too narrow, by our tests."], "caution": "Some of these results are doubtful; see the notes after them.", "values": {"electronic_permittivity": 2.16, "refractive_index": 1.47, "principal_refractive_indices": [1.434, 1.475, 1.498], "birefringence": 0.065, "reflectance_below_the_gap": 0.036, "electronic_polarisability_Å3_per_formula_unit": 4.86, "electronic_permittivity_tensor": [[2.25, 0, 0], [0, 2.06, 0], [0, 0, 2.18]], "born_charges_e": [{"site": "Li", "mean": 1.08, "tensor": [[1.2, 0, 0.04], [0, 1.05, 0], [-0.02, 0, 1.01]]}, {"site": "H", "mean": -0.22, "tensor": [[-0.18, 0.02, -0.01], [0.01, -0.27, 0.04], [-0.01, 0.07, -0.22]]}, {"site": "P", "mean": 2.22, "tensor": [[2.85, 0, -0.05], [0, 1.6, 0], [-0.03, 0, 2.2]]}, {"site": "O1", "mean": -1.43, "tensor": [[-1.81, 0, 0.59], [0, -1.03, 0], [0.58, 0, -1.44]]}, {"site": "O2", "mean": -1.43, "tensor": [[-1.87, 0, -0.56], [0, -1.07, 0], [-0.5, 0, -1.33]]}]}, "structure": {"cell": {"a": 9.424, "b": 5.246, "c": 6.294, "beta": 110.16}, "sites": [["Li", "4g", 0, 0.2502, 0], ["H", "8j", 0.1462, 0.2115, 0.5696], ["P", "4i", 0.1872, 0, 0.7172], ["O", "4i", 0.0892, 0, 0.8628], ["O", "4i", 0.3567, 0, 0.8311]], "relaxed_in": "r²SCAN+rVV10", "starting_structure": "a measured one from the Crystallography Open Database"}, "ground_state": {"method": "r²SCAN+rVV10", "program": "our DFT code", "energy_above_hull_meV_per_atom": 55, "magnetic_order": "none"}, "repeats": [{"of": "the electrons' response", "report": ["VASP calculated the response to a field from finite fields in HSE06, on the structure from r²SCAN+rVV10.", "Electronic permittivity ε∞, with the ions held: 2.05 along b, and from 2.18 to 2.24 in the plane of a and c, with a mean of 2.16. Well below the gap and above the vibrations, the mean gives a refractive index of 1.469, and the birefringence is 0.064. Light that passes straight through the layers has indices of 1.434 and 1.497, which differ by 0.063.", "Born charges in e, as means over directions: Li +1.08, H −0.22, P +2.22 (principal values +1.60, +2.20 and +2.85), O1 −1.43 (principal values −2.23, −1.03 and −1.02), O2 −1.43 (principal values −2.19, −1.08 and −1.01).", "VASP's response to a field is on a fixed k-mesh, and unlike our DFT code's has no test of its own error. We set its finite fields up to 2.5 times as strong as those from which VASP warns of tunnelling."]}], "notes_on_the_results": {"notes": ["Light that passes straight through the layers has indices of 1.434 and 1.498, which differ by 0.065.", "The structure's stability wasn't tested in HSE06. In r²SCAN+rVV10 a vibration at Γ is imaginary, at 72i cm⁻¹.", "The remaining notes are on the crystal's structure and ground state.", "Its volume ends 5% smaller than in the measured structure from which it began. The calculation leaves out thermal and zero-point expansion."]}, "run_times": {"this_property": ["Our DFT code, HSE06 single point (12 atoms, 18 k-points): 5 s on 16 vCPUs (AMD EPYC).", "Our DFT code, HSE06 DFPT permittivity and Born charges with their ground state (12 atoms, 18 k-points, further k-points of its own for the field's response): 21 s on 16 vCPUs (AMD EPYC).", "Together these used 6.9 vCPU-minutes."]}}